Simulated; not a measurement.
{"series": "A metal's adatom takes a ligand from the terrace and desorbs (the metal and its face: Ta on Ta(110); the element that it takes: Cl; the atoms of that element that it already has: 1; the atoms of that element on the cell's terrace: 4)", "what_changes": "its other ligands, which are O atoms", "about": "These values are gathered from the members' own records, and the series may have further members that aren't given here. A pair of members is compared in the methods that have both. The methods disagree on it if two put it in opposite orders, each by more than any stated margin, and it's otherwise too close to tell if one is within that margin. Signs are counted likewise. A percentage is null where the mean size is within the margin. Agreement between methods doesn't show that they're right.", "quantities": [{"quantity": "the barrier to the ligand's uptake, from the lowest earlier minimum, in eV"}, {"quantity": "the reaction energy of the ligand's uptake, to the lowest adsorbed product found, in eV", "methods_and_checks": ["Plane-wave PAW DFT on slabs in the DFT code, with no zero-point terms. A learned potential proposed the structures, r²SCAN+rVV10 converged them, and any other method is a single point on those. This sort of step hasn't been checked against measurements. In a related check of 14 measured bonds of H, O, Cl and I atoms to metals, r²SCAN+rVV10 overbound by a mean 12% (28% in the four with a halogen), where RPBE erred by 5%. RPBE has no dispersion term, so can put a state that dispersion binds, as it does a large adsorbed molecule, far too high. The methods' agreement is therefore also counted without it."]}, {"quantity": "the desorption energy of the lowest adsorbed product found, in eV", "methods_and_checks": ["Plane-wave PAW DFT on slabs in the DFT code, with no zero-point terms. A learned potential proposed the structures, r²SCAN+rVV10 converged them, and any other method is a single point on those. This sort of step hasn't been checked against measurements. In a related check of 14 measured bonds of H, O, Cl and I atoms to metals, r²SCAN+rVV10 overbound by a mean 12% (28% in the four with a halogen), where RPBE erred by 5%. RPBE has no dispersion term, so can put a state that dispersion binds, as it does a large adsorbed molecule, far too high. The methods' agreement is therefore also counted without it."], "agreement": {"margin": 0.03, "all methods but RPBE": {"on_each_pair's_order": {"agree": 1, "disagree": 0}}, "all methods": {"on_each_pair's_order": {"agree": 1, "disagree": 0}}, "rev-vdW-DF2 against r²SCAN+rVV10": {"on_each_pair's_order": {"agree": 1, "disagree": 0}, "mean_difference": -0.26, "mean_absolute_difference_as_percent_of_the_mean_size": 5.1}, "RPBE against r²SCAN+rVV10": {"on_each_pair's_order": {"agree": 1, "disagree": 0}, "mean_difference": -1.67, "mean_absolute_difference_as_percent_of_the_mean_size": 30.3}}}, {"quantity": "the reaction energy, to the product in the gas, in eV", "methods_and_checks": ["Plane-wave PAW DFT on slabs in the DFT code, with no zero-point terms. A learned potential proposed the structures, r²SCAN+rVV10 converged them, and any other method is a single point on those. This sort of step hasn't been checked against measurements. In a related check of 14 measured bonds of H, O, Cl and I atoms to metals, r²SCAN+rVV10 overbound by a mean 12% (28% in the four with a halogen), where RPBE erred by 5%. RPBE has no dispersion term, so can put a state that dispersion binds, as it does a large adsorbed molecule, far too high. The methods' agreement is therefore also counted without it."], "agreement": {"margin": 0.03, "all methods but RPBE": {"on_each_pair's_order": {"agree": 1, "disagree": 0}}, "all methods": {"on_each_pair's_order": {"agree": 1, "disagree": 0}}, "rev-vdW-DF2 against r²SCAN+rVV10": {"on_each_pair's_order": {"agree": 1, "disagree": 0}, "mean_difference": -0.34, "mean_absolute_difference_as_percent_of_the_mean_size": 6.0}, "RPBE against r²SCAN+rVV10": {"on_each_pair's_order": {"agree": 1, "disagree": 0}, "mean_difference": -1.88, "mean_absolute_difference_as_percent_of_the_mean_size": 33.0}}}]}